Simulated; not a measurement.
{"formula": "YAg2Zn2", "space_group": "C2/m", "property": "orbital make-up of the electronic states", "method": {"name": "r²SCAN, with Löwdin's projections of the states", "program": "our DFT code", "known_error": "In our tests on 61 crystals, our DFT code and VASP agreed within 0.05 eV on a centre and 1 point on a share nine times in ten, but another choice of orbitals often changes a share by 10 to 60% of itself, and typically moves a centre by 0.1 eV, or by 0.3 for an early metal's d and 0.7 for a metal's p."}, "notes": ["Our DFT code projects the states on free atoms' orbitals, made orthogonal by Löwdin's method, and our own script averages over energy, so counts and shares are approximate.", "A shell's centre is the mean energy of the middle 80% of its filled states, over all its element's atoms, and its marks are the means around their 10% and 90% points. Its count includes its share of the bonds, so a formally empty shell has one too.", "In our tests against measurement (in arXiv:1505.05245 and arXiv:2007.11150), r²SCAN put the d states of Zn and Cd 1.6 to 3.2 eV too high.", "Energies are from the Fermi level, and states are counted down to −12 eV, or −17 for Y 4d and Zn 3d. A shell may have gaps between its marks, so its centre is a mean and needn't be a level. Weight in a distant band can pull a mark far out, and the centre too.", "Densities of states are of both spins, and are converged to about 5%, except beside narrow peaks and in dips. Those at the Fermi level are averaged over about 0.1 eV, so beside a steep edge they take in its tail.", "The d shell of Y is wide enough to take in part of the neighbours' states, so its weight in the filled states and at the Fermi level can be too high."], "caution": "Some of these results are doubtful; see the notes after them.", "values": {"filled_shells": {"Y 4d": {"electrons_per_atom": 2.6, "centre_eV": -2.21, "lower_mark_eV": -6.2, "upper_mark_eV": -0.3}, "Ag 4d": {"electrons_per_atom": 9.8, "centre_eV": -5.17, "lower_mark_eV": -6.2, "upper_mark_eV": -4.4}, "Zn 3d": {"electrons_per_atom": 10.0, "centre_eV": -7.58, "lower_mark_eV": -7.9, "upper_mark_eV": -7.0}}, "states_at_the_fermi_level_per_eV_per_atom": 0.34, "mean_states_per_eV_per_atom_in_ranges_from_the_fermi_level": {"−1.5 to 0 eV": 0.4, "−0.3 to 0 eV": 0.43, "0 to 0.3 eV": 0.31, "0 to 1.5 eV": 0.35}, "shares_at_the_fermi_level_percent": {"Y 4d": 47, "Ag 4d": 5, "Zn 3d": 1, "the rest": 47}, "states_at_the_fermi_level_per_eV_per_atom_of_its_element": {"Y 4d": 0.81, "Ag 4d": 0.04, "Zn 3d": 0.005}}, "structure": {"cell": {"a": 8.543, "b": 4.795, "c": 4.946, "beta": 112.96}, "sites": [["Y", "2a", 0, 0, 0], ["Ag", "4i", 0.2625, 0, 0.6768], ["Zn", "4i", 0.384, 0, 0.2567]], "relaxed_in": "r²SCAN", "starting_structure": "a calculated one from the Alexandria database"}, "ground_state": {"method": "r²SCAN", "program": "our DFT code", "energy_above_hull_meV_per_atom": 76, "magnetic_order": "none"}, "notes_on_the_results": {"notes": ["Within 1.5 eV of the Fermi level the density of states, per eV and atom and averaged over about 0.1 eV, is highest (0.47) at −0.55 eV. Within 1.5 eV of the Fermi level it is lowest (0.30) at +0.15 eV.", "The rest of the states lies in shells that aren't named, such as most elements' outer s, or in no orbital, as between the atoms. At the Fermi level it is so large that the named shells are a poor description. Most metals' empty p shells aren't projected on, so their neighbours' counts and shares take in part of that weight.", "The remaining notes are on the crystal's structure and ground state.", "The crystal's relaxation began in space group P-1 with 5 atoms in the primitive cell, and ended within 0.03 Å of the higher symmetry of space group C2/m."]}, "run_times": {"this_property": ["Our DFT code, r²SCAN single point with density of states (5 atoms, 648 k-points, 4,080-point k-mesh for the density of states): 37 s on 16 vCPUs (AMD EPYC)."]}}